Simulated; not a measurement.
{"formula": "SrLaAgTe3", "space_group": "C2/m", "property": "relaxed structure and formation energy", "method": {"name": "r²SCAN+rVV10", "program": "dft"}, "notes": ["A learned potential took the relaxation's first steps, and DFT finished it. No distortion of lower symmetry was looked for, except any that an order of spins or orbitals brings, so the crystal may be unstable against one.", "The values with spin–orbit coupling rest on a further run, with no atom moved. All the others leave it out.", "The hull is built from a list of measured and predicted phases of these elements, in the same method. Most of those were relaxed by a learned potential and then loosely by DFT, which in a few left the potential's cell as it was.", "In our tests the cohesive energies of 22 transition metals missed by 0.4 eV per atom on average, and a compound carries its elements' errors in proportion.", "A label such as Te1 counts that element's sites, in the structure's order.", "Our list of phases has no other structure of this formula, so none was compared.", "r²SCAN+rVV10 puts Cu's and Ag's filled d levels too high, so such a compound's gap is typically 0.6 to 1.1 eV too narrow, and can close.", "With spin–orbit coupling a gap in r²SCAN+rVV10 is usually too narrow, so it needn't be nearer the real one than the gap without."], "structure": {"cell": {"a": 20.194, "b": 4.503, "c": 9.071, "beta": 103.37}, "sites": [["Ag", "4i", 0.0376, 0, 0.711], ["Sr", "4i", 0.3757, 0, 0.9316], ["La", "4i", 0.3363, 0, 0.4093], ["Te", "2a", 0, 0, 0], ["Te", "2d", 0, 0.5, 0.5], ["Te", "4i", 0.1716, 0, 0.3461], ["Te", "4i", 0.1802, 0, 0.8455]], "relaxed_in": "r²SCAN+rVV10", "before_relaxation": {"source": "a calculated one from the Open Quantum Materials Database", "space_group": "C2/m", "cell": {"a": 20.302, "b": 4.513, "c": 9.137, "beta": 103.2}, "sites": [["Ag", "4i", 0.0387, 0, 0.7117], ["Sr", "4i", 0.3757, 0, 0.9286], ["La", "4i", 0.3361, 0, 0.407], ["Te", "2a", 0, 0, 0], ["Te", "2d", 0, 0.5, 0.5], ["Te", "4i", 0.172, 0, 0.3494], ["Te", "4i", 0.1809, 0, 0.8477]]}}, "values": {"formation_energy_eV_per_atom": -1.438, "energy_above_hull_meV_per_atom": 62, "cohesive_energy_eV_per_atom": 4.25, "band_gap_eV": 0.92, "gap_is_direct": false, "least_direct_gap_eV": 0.97, "density_g_per_cm3": 5.94, "volume_Å3_per_atom": 33.44, "magnetic_order": "none", "formation_energy_with_spin_orbit_eV_per_atom": -1.431, "band_gap_with_spin_orbit_eV": 0.81, "least_direct_gap_with_spin_orbit_eV": 0.91, "dimensions_of_bonding": 3, "is_polar": false, "nearest_neighbours_Å": {"Ag–Te": 2.85, "La–Te": 3.19, "Sr–Te": 3.32}, "neighbours": {"Ag": "4 Te (1 at 2.85, 1 at 2.89 and 2 at 2.94 Å) and 2 La at 3.75 Å [AgTe₄, with angles of 94, 100, 111 and 121°]", "Sr": "7 Te (6 at 3.32 to 3.39 and 1 at 3.84 Å)", "La": "6 Te (4 at 3.19, 1 at 3.22 and 1 at 3.24 Å) and 2 Ag at 3.75 Å [LaTe₆ octahedron, angles 85 to 97°]", "Te1": "2 Ag at 2.89 Å (180° apart) and 4 Sr at 3.32 Å", "Te2": "4 Ag at 2.94 Å and 2 La at 3.22 Å", "Te3": "3 La (2 at 3.19 and 1 at 3.24 Å) and 2 Sr at 3.35 Å", "Te4": "1 Ag at 2.85 Å, 2 La at 3.19 Å and 3 Sr (2 at 3.39 and 1 at 3.84 Å)"}, "shortest_distances_of_other_pairs_Å": {"Ag–Ag": 3.78}, "lowest_mixture_of_other_formulas": [{"formula": "LaTe2", "space_group": "P4bm", "share_of_atoms": 0.5, "formation_energy_eV_per_atom": -1.642, "structure_is_from": "the Materials Project"}, {"formula": "SrTe", "space_group": "Fm-3m", "share_of_atoms": 0.333, "formation_energy_eV_per_atom": -2.04, "structure_is_from": "the Materials Project"}, {"formula": "Ag", "share_of_atoms": 0.167}], "energy_above_that_mixture_meV_per_atom": 62}, "notes_on_the_results": {"notes": ["Through its 4 Te, Ag shares edges with 1 Ag, 2 Sr and 2 La, and corners with 5 Ag (Ag–Te–Ag 100 to 180°), 3 Sr and 2 La. Through its 7 Te, Sr shares faces with 2 Sr, edges with 2 Ag, 3 Sr and 4 La, and corners with 3 Ag, 2 Sr and 4 La. Through its 6 Te, La shares edges with 2 Ag, 4 Sr and 4 La, and corners with 2 Ag, 4 Sr and 1 La (La–Te–La 180°).", "The formation energy is relative to fcc Ag, fcc Sr (ferromagnetic in r²SCAN+rVV10, unlike the real metal; the moments lower that metal by about 8 meV per Sr atom), double hcp La and trigonal Te.", "No moments survive from a start with parallel spins.", "The band gap is indirect, from Γ to the zone-boundary point k = (1, 0, 0). The least direct gap lies at the zone-boundary point k = (1, 0, 0). Here k is in the reciprocal axes of the conventional cell."], "on_the_method": {"known_error": "On compounds with a large volume per atom in our tests, it missed measured formation enthalpies by 0.06 eV per atom and volumes by 1.7% on average. Its competing phases and elements may have used any of our builds. Put on one zero, their energies agreed within 0.13 meV per atom in nine of ten, but about one magnetic run in fifty ended in another state."}}, "run_times": {"relaxation_and_ground_state": ["The learned potential PET-MAD, first guess at the structure, which DFT may not use (12 atoms): 14 s on 4 vCPUs (AMD EPYC).", "r²SCAN+rVV10 single point, 2 runs (12 atoms): 23 s (36 k-points) and 27 s (24 k-points, spin-polarised) on 4 vCPUs (Intel Xeon).", "r²SCAN+rVV10 single point, 2 runs (12 atoms): 6 s (120 k-points) and 17 s (96 k-points) on 16 vCPUs.", "r²SCAN+rVV10 relaxation, 2 runs (12 atoms): 5 s (60 k-points, 2 steps) and 11 s (24 k-points, 6 steps) on 16 vCPUs (AMD EPYC).", "r²SCAN+rVV10 single point with band energies, 2 runs (12 atoms, 60 k-points): 10 s (bands at 86 k-points) and 20 s (bands at 10 k-points) on 16 vCPUs.", "r²SCAN+rVV10+SOC single point with band energies, 2 runs (12 atoms, 36 k-points): 15 s (bands at 11 k-points) and 18 s (with a search for the band edges over many further k-points) on 16 vCPUs (AMD EPYC).", "Together these used 31 vCPU-minutes."]}}